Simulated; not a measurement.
{"formula": "SnSb2F8", "space_group": "C2/m", "property": "Mössbauer parameters", "of": {"nucleus": "121Sb"}, "method": {"name": "r²SCAN+rVV10", "program": "dft", "known_error": "In our tests its isomer shifts missed 16 measured ones by 0.5 mm/s on average, and its quadrupole couplings missed 83 measured ones of various elements, three of them Sb's, by 10% in the median."}, "notes": ["The parameters are for atoms at rest. Velocities are for the γ ray of 37.13 keV. The coupling is eQVzz, for the ground level's tabulated quadrupole moment Q of −543 mb (Stone, IAEA, INDC(NDS)-0833, 2021).", "The isomer shift is against InSb, from the density at the nucleus by a straight line that is fitted to the measured shifts of 16 sites. In our tests that line put InSb itself at +0.47 mm/s, and not at zero. How well it ranks similar crystals hasn't been tested.", "Spin–orbit coupling is left out, which can move the gradients at and beside Sn and Sb. In our tests it moved some heavy elements' by next to nothing, and Bi's in Bi₂Se₃ by over half.", "Where the asymmetry is near 1, the signs and Vzz's axis say little.", "The remaining notes are on the crystal's structure and ground state.", "The gap of a halide in r²SCAN+rVV10 is typically 25 to 35% too narrow, by our tests."], "values": {"sites": {"Sb": {"isomer_shift_mm_per_s": -7.67, "quadrupole_coupling_mm_per_s": 12.21, "Vzz_1e21_V_per_m2": -27.8, "asymmetry": 0.84, "Vzz_axis": "at 61° to its shortest bond (to F)"}}}, "structure": {"cell": {"a": 10.718, "b": 7.467, "c": 4.637, "beta": 103.31}, "sites": [["Sn", "2a", 0, 0, 0], ["Sb", "4i", 0.3069, 0, 0.5377], ["F", "4i", 0.1239, 0, 0.657], ["F", "4i", 0.4077, 0, 0.222], ["F", "8j", 0.1968, 0.1746, 0.2509]], "relaxed_in": "r²SCAN+rVV10", "starting_structure": "a calculated one from the Alexandria database"}, "ground_state": {"method": "r²SCAN+rVV10", "program": "dft", "energy_above_hull_meV_per_atom": 120, "magnetic_order": "none"}, "notes_on_the_results": {"notes": ["By Löwdin's projections, Sb's valence shell holds 1.81 s and 1.47 p electrons, of which the p orbital along the axis of Vzz holds 0.62 electrons, and the two across it 0.42 each on average. These counts move charge from anions to cations, so they compare only between sites with like neighbours, and to about 0.03 electron. In our tests an imbalance of under 0.2 electron followed the gradient poorly. In a few test crystals an s electron was worth about −19 mm/s of shift, and a p electron +1."]}, "run_times": {"this_property": ["r²SCAN+rVV10 single point with electric field gradients (11 atoms, 200 k-points): 6 s on 16 vCPUs (AMD EPYC).", "r²SCAN+rVV10 single point (11 atoms, 200 k-points): 8 s on 16 vCPUs (AMD EPYC).", "Together these used 3.7 vCPU-minutes."]}}